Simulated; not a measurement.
{"formula": "NbV2Te6", "space_group": "C2/m", "property": "band gap", "method": {"name": "HSE06, without phonons or spin–orbit coupling", "program": "dft", "known_error": "In our tests HSE06 left no gap in two magnets that are measured to have one of about 1 eV or more."}, "notes": ["The calculation keeps the crystal's symmetry, so it could miss a gap that needs orbitals or charges to order, or atoms to pair.", "The remaining notes are on the crystal's structure and ground state.", "r²SCAN+rVV10 can give a metal moments that are too large, or that the real one lacks, and can choose the wrong order."], "caution": "The crystal's structure or ground state is in some doubt; see the notes after the results.", "structure": {"cell": {"a": 17.502, "b": 3.587, "c": 8.228, "beta": 110.93}, "sites": [["Nb", "2a", 0, 0, 0], ["V", "4i", 0.3395, 0, 0.6784], ["Te", "4i", 0.17, 0, 0.0842], ["Te", "4i", 0.1699, 0, 0.5778], ["Te", "4i", 0.4971, 0, 0.2572]], "relaxed_in": "r²SCAN+rVV10", "starting_structure": "a calculated one from the Alexandria database"}, "values": {"band_gap_eV": 0.0}, "ground_state": {"method": "r²SCAN+rVV10", "program": "dft", "energy_above_hull_meV_per_atom": 73, "band_gap_eV": 0.0, "band_gap_with_spin_orbit_eV": 0.0, "magnetic_order": "antiferromagnetic"}, "notes_on_the_results": {"notes": ["The remaining notes are on the crystal's structure and ground state.", "Against the structure on which the magnetic orders were first compared, the lowest one's relaxation strains the crystal by up to 1.5% and shifts atoms by up to 0.08 Å."]}, "run_times": {"this_property": ["HSE06 single point with band energies, 2 runs (18 atoms, 48 k-points, bands at 8 k-points, spin-polarised): 1.9 to 3.8 min each on 32 vCPUs (AMD EPYC).", "PBEsol+U single point, 6 runs (18 atoms, 12 k-points, spin-polarised): 19 to 36 s each on 4 vCPUs (AMD EPYC), summing to 2.7 min.", "PBEsol+U search for the lowest filling of the orbitals (18 atoms, 12 k-points, spin-polarised, light settings): 13 min on 4 vCPUs (AMD EPYC).", "Together these used 4.0 vCPU-hours."]}}